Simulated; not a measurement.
{"formula": "AgCrSe2", "space_group": "R3m", "property": "band gap and magnetic moments under pressure", "method": {"name": "r²SCAN, from cells of slightly less and more volume with the shape and atoms relaxed, at 0 K", "program": "dft", "known_error": "In our tests of r²SCAN on nine mostly stiff crystals without moments, the gap's dE/d ln V was on average 1.0 eV from the measured one and its dE/dP 7 meV per GPa, though a soft crystal's error per GPa can be many times that, and those tests say nothing of a magnet's slopes."}, "notes": ["The remaining notes are on the crystal's structure and ground state.", "A crystal with this formula and space group has been made, but this one began from another, predicted structure, and needn't have the same arrangement of atoms.", "r²SCAN can choose the wrong magnetic order, or give one to a crystal that really has none."], "caution": "Some of these results are doubtful; see the notes after them.", "values": {"gap_slope_with_pressure_meV_per_GPa": 8.3, "gap_slope_with_log_volume_eV": -0.62, "least_direct_gap_slope_with_log_volume_eV": -0.46, "log_moment_slope_with_log_volume": 0.47, "hydrostatic_bulk_modulus_GPa": 74.6}, "measured": ["Measured: bulk modulus 57.8 GPa (roughly, at room temperature, from ultrasonic speeds of sound)."], "structure": {"cell": {"a": 3.708, "c": 20.173}, "sites": [["Ag", "3a", 0, 0, 0], ["Cr", "3a", 0, 0, 0.1649], ["Se", "3a", 0, 0, 0.5681], ["Se", "3a", 0, 0, 0.7625]], "relaxed_in": "r²SCAN", "starting_structure": "a calculated one from the Alexandria database"}, "ground_state": {"method": "r²SCAN", "program": "dft", "energy_above_hull_meV_per_atom": 44, "band_gap_eV": 0.43, "magnetic_order": "ferromagnetic"}, "notes_on_the_results": {"notes": ["With 2% less and more volume (steps of 0.02 in ln V), and the shape and atoms relaxed, in the same magnetic order, the pressure changes by +1.57 and −1.42 GPa, which is a bulk modulus of 74.6 GPa. Each 1% of volume changes a by 0.34% and c by 0.32%.", "The r²SCAN gap changes by +13 meV when squeezed and by −12 meV when stretched, so dE/d ln V is −0.62 eV and dE/dP is 8.3 meV per GPa.", "The least direct gap changes by +10 meV when squeezed and by −9 meV when stretched, so its dE/d ln V is −0.46 eV and its dE/dP is 6.2 meV per GPa.", "The integral of the spin density's size, which is 0.90 μB per atom, changes by −0.94% when squeezed and by +0.96% when stretched, so d ln m/d ln V is 0.47. The net moment doesn't change.", "In this method a strain lowers the structure's energy, so it is mechanically unstable, and these results are for it with its symmetry kept.", "A slope of under 1 eV in the volume is within the method's error, so even its sign is unsure.", "The remaining notes are on the crystal's structure and ground state.", "The crystal lies 44 meV per atom above another structure of this formula, a measured one (COD 9012117) in space group R3m too but with its atoms arranged differently.", "Without a U, the gap in r²SCAN of a compound with moments on an open d shell can be several times too narrow."]}, "run_times": {"this_property": ["r²SCAN relaxation in a fixed cell, 5 runs (4 atoms, 500 k-points, spin-polarised): from 13 s (1 step) to 22 s (4 steps) on 4 vCPUs (AMD EPYC), summing to 92 s.", "r²SCAN single point with band energies, 3 runs (4 atoms, 500 k-points, bands at 40 k-points, spin-polarised): 8 to 9 s each on 4 vCPUs (AMD EPYC), summing to 26 s.", "Together these used 7.9 vCPU-minutes."]}}